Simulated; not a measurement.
{"formula": "GdPt2InSi", "space_group": "P4/nmm", "property": "magnetic ground state among collinear orders", "method": {"name": "r²SCAN", "program": "dft", "known_error": "On compounds whose moments are Gd's in our tests, it told rightly whether a magnet has a net moment or is an antiferromagnet in 74 of 88, and gave a net moment to 14 of the 68 antiferromagnets. Its competing phases and elements may have used any of our builds. Put on one zero, their energies agreed within 0.13 meV per atom in nine of ten, but about one magnetic run in fifty ended in another state."}, "notes": ["The moments are spins alone, and a site's is that within a sphere whose radius is about 0.4 of its atom's shortest bond.", "The values with spin–orbit coupling rest on a further run, with no atom moved and the spins started along c. All the others leave it out.", "r²SCAN can choose the wrong magnetic order in a metal."], "caution": "Some of these results are doubtful; see the notes after them.", "values": {"magnetic_order": "antiferromagnetic", "kind_of_order_is_decided_in_this_method": true, "net_moment_μB_per_formula_unit": 0.0, "site_moments_μB": {"Gd": [7.1, -7.1]}, "with_spin_orbit": {"sizes_of_spin_moments_μB": {"Gd": 7.07}}, "without_it_on_the_same_k_points": {"sizes_of_spin_moments_μB": {"Gd": 7.09}}, "list_of_orders": [{"order": "the ground state's order (spins opposed in all of the Gd–Gd pairs at 4.22 Å, half at 5.88 Å and half at 6.48 Å)", "energy_meV_per_magnetic_atom": -4.2}, {"order": "spins opposed in none of the Gd–Gd pairs at 4.22 Å, all at 5.88 Å and none at 6.48 Å", "energy_meV_per_magnetic_atom": -0.6}, {"order": "parallel spins", "energy_meV_per_magnetic_atom": 0}, {"order": "spins opposed in half of the Gd–Gd pairs at 4.22 Å, half at 5.88 Å and half at 6.48 Å", "energy_meV_per_magnetic_atom": 1.1}]}, "structure": {"origin_choice": 2, "cell": {"a": 4.208, "c": 10.887}, "sites": [["Gd", "2c", 0.25, 0.25, 0.2338], ["Pt", "2a", 0.75, 0.25, 0], ["Pt", "2c", 0.25, 0.25, 0.6698], ["In", "2b", 0.75, 0.25, 0.5], ["Si", "2c", 0.25, 0.25, 0.8822]], "relaxed_in": "r²SCAN", "starting_structure": "a calculated one from the Open Quantum Materials Database"}, "ground_state": {"method": "r²SCAN", "program": "dft", "energy_above_hull_meV_per_atom": 0}, "notes_on_the_results": {"notes": ["By their coarse meshes of k-points, the list's energies can be several meV off.", "Spins are opposed in all of the Gd–Gd pairs at 4.21 Å and in half at 5.90 Å. The spins form alternating (110) layers, 3.0 Å apart.", "This is the lowest state found from six collinear starts. The list's distances and energies, per Gd, are from rougher runs with fewer k-points, on the structure relaxed from parallel spins. With the two compared states relaxed and with the full k-points, this state lies 5.8 meV per Gd below parallel spins. The list leaves out further states, from +1.8 up."]}}